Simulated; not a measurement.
{"formula": "YIr3P2", "space_group": "C2/m", "property": "relaxed structure and formation energy", "method": {"name": "r²SCAN", "program": "our DFT code", "known_error": "On compounds other than oxides and halides in our tests, it missed measured formation enthalpies by 0.06 eV per atom and volumes by 1.6% on average. Its competing phases and elements may have used any of our builds. Put on one zero, their energies agreed within 0.13 meV per atom in nine of ten, but about one magnetic run in fifty ended in another state."}, "notes": ["A learned potential took the relaxation's first steps, and DFT finished it. No distortion of lower symmetry was looked for, except any that an order of spins or orbitals brings, so the crystal may be unstable against one.", "The values with spin–orbit coupling rest on a further run, with no atom moved. All the others leave it out. In our tests on six compounds, our DFT code and VASP differed by 0.01 eV per atom on average in the coupling's effect on the formation energy.", "The hull is built from a list of measured and predicted phases of these elements, in the same method. Most of those were relaxed by a learned potential and then loosely by DFT, which in a few left the potential's cell as it was.", "In our tests the cohesive energies of 22 transition metals missed by 0.4 eV per atom on average, and a compound carries its elements' errors in proportion.", "The states at the Fermi level are averaged over about 0.1 eV.", "A label such as Y1 counts that element's sites, in the structure's order.", "The formation energy is relative to hcp Y (ferromagnetic in r²SCAN, unlike the real metal; the moments lower that metal by about 40 meV per Y atom), fcc Ir and black P (measured enthalpies usually start from red P or else from white P, which lies higher)."], "structure": {"cell": {"a": 15.784, "b": 3.869, "c": 9.68, "beta": 107.29}, "sites": [["Y", "2a", 0, 0, 0], ["Y", "4i", 0.1518, 0, 0.6899], ["Ir", "2d", 0, 0.5, 0.5], ["Ir", "4i", 0.0411, 0, 0.3195], ["Ir", "4i", 0.2263, 0, 0.3951], ["Ir", "4i", 0.3257, 0, 0.0558], ["Ir", "4i", 0.3674, 0, 0.7914], ["P", "4i", 0.2028, 0, 0.137], ["P", "4i", 0.3641, 0, 0.5491], ["P", "4i", 0.4606, 0, 0.2218]], "relaxed_in": "r²SCAN", "before_relaxation": {"source": "a calculated one from the Alexandria database", "space_group": "C2/m", "cell": {"a": 15.908, "b": 3.898, "c": 9.727, "beta": 107.52}, "sites": [["Y", "2a", 0, 0, 0], ["Y", "4i", 0.1523, 0, 0.6904], ["Ir", "2d", 0, 0.5, 0.5], ["Ir", "4i", 0.0407, 0, 0.3197], ["Ir", "4i", 0.2259, 0, 0.3945], ["Ir", "4i", 0.3248, 0, 0.0537], ["Ir", "4i", 0.3685, 0, 0.7913], ["P", "4i", 0.2013, 0, 0.1349], ["P", "4i", 0.3644, 0, 0.5484], ["P", "4i", 0.4601, 0, 0.2214]]}}, "values": {"formation_energy_eV_per_atom": -0.97, "energy_above_hull_meV_per_atom": 20, "cohesive_energy_eV_per_atom": 6.35, "band_gap_eV": 0.0, "states_at_fermi_level_per_eV_per_atom": 0.2, "unenhanced_sommerfeld_coefficient_mJ_per_K2_per_mol_of_atoms": 0.46, "density_g_per_cm3": 12.84, "volume_Å3_per_atom": 15.68, "magnetic_order": "none", "formation_energy_with_spin_orbit_eV_per_atom": -0.942, "band_gap_with_spin_orbit_eV": 0.0, "states_at_fermi_level_with_spin_orbit_per_eV_per_atom": 0.21, "dimensions_of_bonding": 3, "is_polar": false, "nearest_neighbours_Å": {"Ir–P": 2.24, "Y–P": 2.92, "Y–Ir": 2.97}, "neighbours": {"Y1": "10 Ir (2 at 2.97, 4 at 3.11 and 4 at 3.53 Å) and 6 P (2 at 3.08 and 4 at 3.09 Å) [YP₆ octahedron, angles 78 to 102°]", "Y2": "6 P (2 at 2.92, 2 at 2.97 and 2 at 3.09 Å) and 10 Ir at 3.01 to 3.49 Å [YP₆ trigonal prism]", "Ir1": "4 P (2 at 2.33 and 2 at 2.58 Å), 4 Ir at 2.81 Å and 4 Y at 3.20 Å", "Ir2": "4 P (2 at 2.35 and 2 at 2.54 Å), 5 Ir (1 at 2.79 and 4 at 2.81 Å) and 2 Y at 2.97 and 3.02 Å", "Ir3": "4 P (1 at 2.24, 1 at 2.41 and 2 at 2.55 Å), 5 Ir (2 at 2.74, 2 at 2.76 and 1 at 2.79 Å) and 3 Y (2 at 3.01 and 1 at 3.39 Å) [IrP₄ tetrahedron, uneven bonds, angles 98 to 121°]", "Ir4": "4 P (1 at 2.25, 1 at 2.30 and 2 at 2.63 Å, the nearest two 118° apart), 3 Ir (1 at 2.82 and 2 at 3.01 Å) and 4 Y (2 at 3.07 and 2 at 3.53 Å) [IrP₄ tetrahedron, uneven bonds, angles 95 to 118°]", "Ir5": "4 P (1 at 2.33, 2 at 2.43 and 1 at 2.76 Å), 5 Ir (2 at 2.76, 2 at 2.81 and 1 at 2.82 Å) and 3 Y (2 at 3.11 and 1 at 3.25 Å)", "P1": "6 Ir at 2.30 to 2.63 Å and 3 Y (1 at 3.08 and 2 at 3.09 Å)", "P2": "7 Ir at 2.24 to 2.55 Å and 2 Y at 2.97 Å", "P3": "5 Ir at 2.25 to 2.76 Å and 4 Y (2 at 2.92 and 2 at 3.09 Å)"}, "shortest_distances_of_other_pairs_Å": {"Y–Y": 3.87}, "lowest_mixture_of_other_formulas": [{"formula": "Y2Ir4P3", "space_group": "I-4m2", "share_of_atoms": 0.75, "formation_energy_eV_per_atom": -1.162, "structure_is_from": "our own calculations"}, {"formula": "Ir2P", "space_group": "Fm-3m", "share_of_atoms": 0.25, "formation_energy_eV_per_atom": -0.475, "structure_is_from": "the Materials Project"}], "energy_above_that_mixture_meV_per_atom": 20}, "notes_on_the_results": {"notes": ["Through its 6 P, Y1 shares edges with 4 Y and 10 Ir, and corners with 8 Y (Y–P–Y 138 to 152°) and 12 Ir. Through its 6 P, Y2 shares faces with 2 Y, edges with 1 Y and 11 Ir, and corners with 4 Y (Y–P–Y 138 to 152°) and 14 Ir. Through its 4 P, each Ir shares edges with 3 to 5 Y and 3 to 7 Ir, and corners with 3 to 6 Y and 6 to 13 Ir (Ir–P–Ir 95 to 142°).", "Another structure of this formula, one built by analogy with a form of YCo₃P₂, in space group Pmmn, lies 8 meV per atom below the crystal. That structure has a formation energy of −0.977 eV per atom and 15.6 Å³ per atom, and is listed with 36 atoms in its primitive cell. On its own mesh of k-points, that structure's gap is zero in r²SCAN.", "The relaxed crystal is itself among the listed phases, one from Alexandria.", "No lower state came from starting with parallel spins.", "Its electrons could fill whole bands, but these overlap the next by at least 1.19 eV."]}, "run_times": {"relaxation_and_ground_state": ["The learned potential PET-MAD, first guess at the structure, which DFT may not use (18 atoms): 11 s on 4 vCPUs (Intel Xeon).", "Our DFT code, r²SCAN single point (18 atoms, 36 k-points, spin-polarised): 24 s on 4 vCPUs (AMD EPYC).", "Our DFT code, r²SCAN single point, 4 runs (18 atoms): from 8 s (120 k-points, light settings) to 19 s (375 k-points) on 16 vCPUs (AMD EPYC), summing to 52 s.", "Our DFT code, r²SCAN relaxation (18 atoms, 144 k-points, 8 steps): 27 s on 16 vCPUs (AMD EPYC).", "Our DFT code, r²SCAN single point with band energies (18 atoms, 180 k-points, bands at 277 k-points): 39 s on 16 vCPUs (AMD EPYC).", "Our DFT code, r²SCAN single point with density of states (18 atoms, 60 k-points, 480-point k-mesh for the density of states): 18 s on 16 vCPUs (AMD EPYC).", "Our DFT code, r²SCAN+SOC single point with density of states (18 atoms, 60 k-points, 480-point k-mesh for the density of states): 55 s on 16 vCPUs (AMD EPYC).", "Together these used 53 vCPU-minutes."]}}